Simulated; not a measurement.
{"formula": "Ni12AlSn3", "space_group": "P4/mmm", "property": "magnetocrystalline anisotropy and orbital moments", "method": {"name": "r²SCAN with spin–orbit coupling, in the projected form, by second variation, summed by tetrahedra, without the spins' canting", "program": "dft", "known_error": "On 20 ferromagnetic metals in our tests, given their measured structures and orders, it had the measured easy direction for 16 and the anisotropy constant within a factor of two for 10, but another order can reverse its sign. r²SCAN has no unique form for spins that can tilt. On 60 random magnets with small cells, in the DFT code but with smearing, older PAW data and coarser k-meshes, the spin–orbit part in its multicollinear form, which we trust less, differed from the projected form's by a median of 21%, and had the other sign for 6."}, "notes": ["The anisotropy is for 0 K, and includes the dipolar energy. We haven't tested the orbital moments against measurements.", "An element's sites are numbered as they come in the structure."], "caution": "Some of these results are doubtful; see the notes after them.", "structure": {"cell": {"a": 3.659, "c": 14.531}, "sites": [["Ni", "1a", 0, 0, 0], ["Ni", "1b", 0, 0, 0.5], ["Ni", "2g", 0, 0, 0.2447], ["Ni", "4i", 0, 0.5, 0.115], ["Ni", "4i", 0, 0.5, 0.372], ["Al", "1c", 0.5, 0.5, 0], ["Sn", "1d", 0.5, 0.5, 0.5], ["Sn", "2h", 0.5, 0.5, 0.2438]], "relaxed_in": "r²SCAN", "starting_structure": "a calculated one from the Alexandria database"}, "values": {"anisotropy_constant_MJ_per_m3": 0.024, "anisotropy_energy_meV_per_magnetic_atom": 0.0059, "easy_axis": "c", "direction_is_clear_of_the_k_point_error": false, "spin_magnetisation_T": 0.09, "orbital_moments_μB": {"spins along c": {"Ni1": 0.023, "Ni3": 0.0, "Ni4": 0.021, "Ni5": 0.004}, "spins along a": {"Ni1": 0.035, "Ni3": 0.005, "Ni4": 0.017, "Ni5": 0.001}}}, "ground_state": {"method": "r²SCAN", "program": "dft", "energy_above_hull_meV_per_atom": 10, "magnetic_order": "ferromagnetic", "kind_of_order_is_decided_in_this_method": false}, "notes_on_the_results": {"notes": ["Spin–orbit coupling is added to the collinear state by second variation. In r²SCAN the spin moments within atomic spheres are Ni1 0.50, Ni3 0.05, Ni4 0.28 μB.", "The easy axis comes out as c. Spins at right angles to it, along a, cost 0.0059 meV per magnetic atom more, so K = 0.0244 MJ/m³, to within about 0.0317 from the k-points and how they are summed. K is too near its error, so which direction is easier isn't settled.", "In meV per magnetic atom, the energy along a less that along c is made of −0.0015 from spin–orbit coupling in second variation with smearing, +0.0081 from removing the smearing and −0.0008 from the dipolar fields between the atoms (without a sample's shape). Half the change in each element's spin–orbit energy is Ni −0.0068, Al +0.0000, Sn +0.0055. That splits what two elements cause together equally between them, and would add up to the first part if second order were exact. The shares leave out what removing the smearing adds, so they are at best a rough guide to which element causes the anisotropy.", "Orbital moments are means over a site's atoms, projected on orthogonalised (Löwdin) atomic orbitals, in second variation, and positive where parallel to the atom's spin.", "The anisotropy field 2|K|/M would be 0.72 T and the hardness 2.06, but no field, magnetic hardness or energy product is given as a value, since K's sign isn't settled.", "The elements' parts nearly cancel, so second variation may be far off a self-consistent result.", "The dipolar part is summed over the spin density of the run without spin–orbit coupling. It leaves out each atom's field on itself, taking an atom to be all the points that lie nearest to it. With touching spheres as the atoms, it would be −0.0007 meV per magnetic atom, in place of −0.0008.", "In its projected form, r²SCAN sees the spin density only along the direction that is being tested, so a tilt of the spins away from that direction has no exchange field. Symmetry lets the spins cant when they lie along some of these directions. The projected form leaves out the energy of that canting, which can exceed the whole anisotropy, and reverse its sign.", "The finest k-mesh has 1,600 points. The directions' energies are summed on it by tetrahedra, which have no smearing but converge more slowly with the k-mesh. The density, the spin and orbital moments and the elements' shares have a Gaussian smearing of 0.1 eV. The PAW data and the cutoff, of 528 eV, are the defaults of the DFT code.", "The remaining notes are on the crystal's structure and ground state.", "The magnetic order is undecided, since the lowest states are too close to rank with confidence. DFT often gives a metal weak moments that the real one lacks, so this one's may not be real."]}, "run_times": {"this_property": ["r²SCAN single point (16 atoms, 200 k-points, spin-polarised): 22 s on 8 vCPUs (Intel Xeon).", "NumPy and SciPy, dipolar sum over the spin density: 5 s on 8 vCPUs (Intel Xeon).", "r²SCAN single point with force-theorem magnetic anisotropy, continued from the converged state (16 atoms, 200 k-points, 1,600-point k-mesh for the non-self-consistent bands, spin-polarised): 2.9 min on 8 vCPUs (Intel Xeon).", "Together these used 26 vCPU-minutes."]}}